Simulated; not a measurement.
{"formula": "BiInTeS2", "space_group": "P2_1/m", "property": "point defect", "of": {"defect": "Sn on Bi's site"}, "method": {"name": "DD-RSH-CAM supercell at one k-point, with the atoms held where r²SCAN+rVV10 left them after a search in PBEsol, and corrected for its size", "program": "VASP 6.6.1, with our DFT code for the band gap and the permittivities, and pydefect 0.10.1 for the correction", "known_error": "Seventeen donors' levels were 0.19 eV from measured ones on average, but the six deeper than 0.1 eV were 0.4 off and the worst 1.7."}, "notes": ["Charges from +1 to −1 were calculated, in a supercell of 50 atoms whose images lie 11.0 Å apart. There, at one mean-value k-point, away from Γ, VASP relaxed nine defect structures with PBEsol, and then, with r²SCAN+rVV10, the best at each charge that the defect held. A relaxation stops, often at its first step in the second functional, once it is predicted to gain under 4 meV more in the first or 8 meV in the second, and that gain is counted. One that runs out of steps may have up to 50 meV left. The size correction (after Kumagai and Oba) uses a static permittivity of 20 to 109 by axis.", "VASP then ran DD-RSH-CAM on four of the defect's structures and on the perfect cell, with the atoms held. Those are the states that were stable in r²SCAN or might become so, and the hybrid hasn't tested any other charge. The valence-band top is the perfect cell's highest level, moved by r²SCAN's step from its k-point to the true top, and the gap of 1.6 eV is DD-RSH-CAM's by our DFT code. These values leave out spin–orbit coupling, which narrows the ground state's gap by 0.12 eV. DD-RSH-CAM's share of exact exchange falls from 100% at short range to 9% at long range, which is the inverse of the crystal's electronic permittivity, and is half way between at 0.4 Å.", "Only the nearest neighbours are listed, so longer bonds may be left out.", "The remaining notes are on the crystal's structure and ground state.", "With spin–orbit coupling a gap in r²SCAN+rVV10 is usually too narrow, so it needn't be nearer the real one than the gap without."], "caution": "The crystal's structure or ground state is in some doubt; see the notes after the results.", "structure": {"cell": {"a": 6.748, "b": 5.321, "c": 7.947, "beta": 96.66}, "sites": [["Bi", "2e", 0.2416, 0.25, 0.4084], ["In", "2e", 0.1172, 0.25, 0.8619], ["Te", "2e", 0.4946, 0.25, 0.7628], ["S", "2e", 0.9015, 0.25, 0.5711], ["S", "2e", 0.9453, 0.25, 0.1215]], "relaxed_in": "r²SCAN+rVV10", "starting_structure": "a calculated one from the Alexandria database"}, "values": {"host_band_gap_eV": 1.63, "stable_charges": [1, -1], "further_charges_may_be_stable": true, "transition_levels": [{"charges": "+1/-1", "above_valence_band_eV": 0.76, "below_conduction_band_eV": 0.87}]}, "ground_state": {"method": "r²SCAN+rVV10", "program": "our DFT code", "energy_above_hull_meV_per_atom": 110, "magnetic_order": "none"}, "notes_on_the_results": {"notes": ["As the Fermi level rises through the gap, the defect's charge goes from +1 to −1. (+1/−1) lies 0.76 eV above the valence-band top and 0.87 eV below the conduction-band bottom. It takes more than one electron at once, but there the charge 0 lies 0.06 eV higher, so near that a negative U isn't shown.", "Counting from the valence-band top, the study from r²SCAN+rVV10's energies, in HSE06's gap of 1.6 eV, has (+1/−1) at 0.69 eV. That puts (+1/−1) 0.92 eV below HSE06's conduction-band bottom.", "At a charge of −1, it has 4 S at 2.79 to 2.88 Å and 3 Te at 3.25 to 3.55 Å, where Bi had 4 S at 2.76 to 2.85 Å and 3 Te at 3.12 to 3.56 Å. At a charge of +1, it has 4 S at 2.46 to 2.62 Å and 1 Te at 2.85 Å, where Bi had 4 S at 2.76 to 2.85 Å and 3 Te at 3.12 to 3.56 Å (of which 2 Te are now 4.14 Å away), and lies 0.7 Å off the site.", "The remaining notes are on the crystal's structure and ground state.", "Spin–orbit coupling narrows the gap in r²SCAN+rVV10 little, if at all. In our tests on such compounds of Pb, Bi or Po, that gap was typically 20 to 30% narrower than HSE06's, which may itself be too wide."]}, "run_times": {"this_property": ["Our DFT code, r²SCAN DFPT permittivity and Born charges with their ground state (10 atoms, 60 k-points, 280-point k-mesh for the density and further k-points of its own for the field's response): 2.2 min on 16 vCPUs (Intel Xeon).", "Our DFT code, RPA@r²SCAN dielectric matrix at one q-point with its ground state (10 atoms, 2 k-points, 1,182 empty bands, 150 eV screening cutoff): 15 s on 16 vCPUs (AMD EPYC).", "Our DFT code, DD-RSH-CAM single point (10 atoms, 75 k-points): 4.2 min on 16 vCPUs (Intel Xeon).", "Our DFT code, DD-RSH-CAM's screened stand-in single point with band energies (10 atoms, 75 k-points, bands at 8 k-points): 3.1 min on 16 vCPUs (AMD EPYC).", "Our DFT code, r²SCAN single point, 2 runs (10 atoms): 6 s (36 k-points) and 17 s (150 k-points) on 4 vCPUs (AMD EPYC).", "Our DFT code, r²SCAN single point with band energies (10 atoms, 36 k-points, bands at 97 k-points): 9 s on 16 vCPUs (AMD EPYC).", "Our DFT code, r²SCAN single point with band energies, 4 runs (10 atoms): from 9 s (36 k-points, bands at 10 k-points) to 22 s (36 k-points, bands at 67 k-points) on 4 vCPUs, summing to 55 s.", "Our DFT code, HSE06 single point with band energies (10 atoms, 75 k-points, bands at 9 k-points): 6.4 min on 16 vCPUs (AMD EPYC).", "Our DFT code, r²SCAN DFPT Γ-point phonons, permittivity and Born charges with their ground state (10 atoms, 60 k-points, 280-point k-mesh for the density and further k-points of its own for the field's response): 98 s on 16 vCPUs (AMD EPYC).", "Our DFT code, r²SCAN DFPT Γ-point phonons with their ground state (10 atoms, 210 k-points): 56 s on 16 vCPUs (AMD EPYC).", "pydefect, finite-size charge corrections, 19 runs: 2 to 4 s each on 4 vCPUs (AMD EPYC), summing to 54 s.", "Its runs, timed or not, include those on the perfect crystal, and the semilocal search for the defect's structures."]}}